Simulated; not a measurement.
{"formula": "Y3Fe5O12", "space_group": "Ia-3d", "property": "relaxed structure and ground state", "method": {"name": "revPBE", "program": "dft", "in_general": "The crystal is relaxed with density functional theory in a plane-wave PAW code, using revPBE, a GGA functional, with spin. DFT starts from a learned potential's guess (PET-MAD or PET-OMat) where that lies near the starting structure, and from the starting structure too where the guess goes far. A few collinear magnetic orders are tried wherever a moment survives, and the relaxation keeps the starting symmetry unless such an order lowers it. All this is at 0 K, for perfectly ordered crystals, without zero-point energy, spin–orbit coupling, a Hubbard U or long-range dispersion forces."}, "values": {"volume_Å3_per_atom": 12.24, "density_g_per_cm3": 5.01, "formation_energy_eV_per_atom": -2.046, "band_gap_eV": 0.79, "least_direct_gap_eV": 0.83, "magnetic_order": "ferrimagnetic", "net_spin_moment_μB_per_formula_unit": 5.0, "largest_atomic_spin_moment_μB": 3.61}, "structure": {"cell": {"a": 12.511}, "sites": [["Y", "24c", 0.125, 0, 0.25], ["Fe", "16a", 0, 0, 0], ["Fe", "24d", 0.375, 0, 0.25], ["O", "96h", 0.0269, 0.0559, 0.6509]], "relaxed_in": "revPBE", "starting_structure": "a measured one from the Crystallography Open Database", "before_relaxation": {"space_group": "Ia-3d", "cell": {"a": 12.375}, "sites": [["Y", "24c", 0.125, 0, 0.25], ["Fe", "16a", 0, 0, 0], ["Fe", "24d", 0.375, 0, 0.25], ["O", "96h", 0.0269, 0.057, 0.6501]]}}, "measured": ["Measured at an unlisted temperature: a = 12.375 Å (Nakatsuka et al., Acta Crystallographica B, 1995; COD 2101364). The relaxed volume is 3.3% larger. In the measured cell, the relaxed fractional coordinates put every atom within 0.02 Å of its measured place."], "notes_on_the_results": {"notes": ["Relaxed Y₃Fe₅O₁₂: space group Ia-3d, 80 atoms in the primitive cell, 12.24 Å³ per atom, 5.01 g/cm³", "Neighbours: Y has 8 O (4 at 2.37 and 4 at 2.47 Å). Fe1 has 6 O at 2.04 Å [FeO₆ octahedron, angles 84 to 96°]. Fe2 has 4 O at 1.88 Å [FeO₄ tetrahedron, angles 98 to 115°]. O has 2 Fe at 1.88 and 2.04 Å (126° apart) and 2 Y at 2.37 and 2.47 Å. The shortest Y–Fe distance is 3.13 Å, Fe–Fe 3.50 Å and Y–Y 3.83 Å.", "Formation energy: −2.046 eV per atom, from hcp Y (space group P6_3/mmc), ferromagnetic bcc Fe (space group Im-3m) and O₂ molecules.", "Magnetism: ferrimagnetic, with a net moment of 5.00 μB per formula unit (μ₀M = 0.238 T). Spins are opposed in all of the Fe1–Fe2 pairs at 3.50 Å and in none of the Fe2–Fe2 pairs at 3.83 Å. The moments within atomic spheres, whose radii are about 0.4 of each atom's shortest bond and so grow with it, are Fe1 −3.61, Fe2 3.37, O 0.08 μB.", "This is the lowest state found from 79 collinear starts. On the structure relaxed from parallel spins, rougher runs with fewer k-points give the states these energies in meV per Fe, by the share of pairs that are opposed: this order (all of Fe1–Fe2 at 3.52 Å and none of Fe1–Fe1 at 5.45 Å), −363; 5/6 of Fe1–Fe2 at 3.52 Å and 1/4 of Fe1–Fe1 at 5.45 Å, −320; 3/4 of Fe1–Fe2 at 3.52 Å and 5/8 of Fe1–Fe1 at 5.45 Å, −300; parallel, 0. With each relaxed and with the full k-points, this state lies 385 meV per Fe below parallel spins. The list leaves out further states, from −298 up. In the list, the state at 0 is a metal.", "Band gap (revPBE): 0.79 eV, from the top of the valence bands at Γ in the majority spin to the bottom of the conduction bands at Γ in the other. The least direct gap within one spin is 0.83 eV, at Γ."]}, "run_times": {"this_calculation": ["The learned potential PET-OMat, first guess at the structure, which DFT may not use (80 atoms): 10 s on 4 vCPUs (Intel Xeon).", "revPBE single point, 82 runs (spin-polarised): from 26 s (80 atoms, 3×3×3 k-mesh, light settings) to 16 min (160 atoms, 16 k-points, light settings) on 16 vCPUs, summing to 3.3 h.", "revPBE single point (80 atoms, 3×3×3 k-mesh, light settings): 26 s on 4 vCPUs (AMD EPYC).", "revPBE relaxation, 3 runs (spin-polarised): from 2.0 min (80 atoms, 3×3×3 k-mesh, 6 steps) to 7.5 h (160 atoms, 16 k-points, 11 steps) on 16 vCPUs, summing to 7.7 h.", "revPBE single point with band energies, 3 runs (80 atoms, 4×4×4 k-mesh, spin-polarised): from 1.9 min (bands at 2 k-points) to 3.2 min (bands at 22 k-points) on 16 vCPUs, summing to 7.2 min.", "Together these used 178 vCPU-hours."]}}